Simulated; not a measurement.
{"formula": "CdBeS2", "space_group": "P-4m2", "property": "Seebeck coefficient against doping and temperature", "of": {"carriers": "holes"}, "method": {"name": "Boltzmann equation at a constant relaxation time, on r²SCAN's bands with spin–orbit coupling", "program": "The DFT code and BoltzTraP2 26.3.1", "known_error": "In our only tests with gaps over 1 eV in r²SCAN, on three oxides and TiCoSb, whose gaps reach 2.2 eV, it fell short of all 14 measured coefficients, typically by a third."}, "notes": ["BoltzTraP2 interpolated the bands from 182 k-points that symmetry leaves distinct, and misses further points near the edges by about 1 meV.", "Each mass is that of one parabolic band with as many holes and the same conductivity or Seebeck coefficient.", "The values without an axis are for grains of all orientations side by side.", "While one sign of carrier conducts, the coefficient depends on how the relaxation time changes with energy, and not on its length. The second set of values has scattering in proportion to the density of states, which in doped crystals missed measurements by more, nearly always falling short, and sometimes had the wrong sign.", "Doping only moves the Fermi level in the static crystal's bands, which is crude at 10²¹ per cm³. Phonon drag and polarons are left out, and whether the crystal can be so doped or so heated isn't calculated.", "The remaining notes are on the crystal's structure and ground state.", "The gap in r²SCAN is typically 20 to 30% too narrow, by our tests."], "caution": "Some of these results are doubtful; see the notes after them.", "structure": {"cell": {"a": 3.709, "c": 5.618}, "sites": [["Cd", "1a", 0, 0, 0], ["Be", "1c", 0.5, 0.5, 0.5], ["S", "2g", 0, 0.5, 0.3013]], "relaxed_in": "r²SCAN", "starting_structure": "a calculated one from the Open Quantum Materials Database"}, "values": {"net_doping_per_cm3": [1e+18, 1e+19, 1e+20, 1e+21], "seebeck_coefficient_microvolt_per_K": {"300 K": [547, 352, 173, 51], "600 K": [649, 451, 259, 104], "900 K": [714, 516, 321, 153]}, "seebeck_coefficient_with_scattering_by_density_of_states_microvolt_per_K": {"300 K": [445, 258, 115, 16], "600 K": [570, 374, 189, 41], "900 K": [632, 434, 241, 73]}, "seebeck_coefficient_by_axis_microvolt_per_K": {"a": {"300 K": [550, 355, 176, 52], "600 K": [653, 456, 263, 109], "900 K": [721, 523, 328, 160]}, "c": {"300 K": [542, 346, 166, 46], "600 K": [639, 442, 249, 92], "900 K": [697, 499, 304, 131]}}, "conductivity_over_relaxation_time_1e18_per_ohm_m_s": {"300 K": [0.033, 0.33, 3.3, 27], "600 K": [0.03, 0.3, 3.0, 25], "900 K": [0.027, 0.27, 2.6, 23]}, "conductivity_over_relaxation_time_by_axis_1e18_per_ohm_m_s": {"a": {"300 K": [0.033, 0.33, 3.3, 29], "600 K": [0.031, 0.31, 3.1, 27], "900 K": [0.028, 0.28, 2.8, 25]}, "c": {"300 K": [0.033, 0.33, 3.1, 23], "600 K": [0.028, 0.28, 2.7, 21], "900 K": [0.023, 0.23, 2.3, 18]}}, "fermi_level_below_the_valence_band_top_eV": {"300 K": [-0.09, -0.02, 0.05, 0.21], "600 K": [-0.25, -0.13, 0.0, 0.19], "900 K": [-0.43, -0.25, -0.07, 0.16]}, "conductivity_mass_in_electron_masses": {"300 K": [0.85, 0.85, 0.87, 1.0], "600 K": [0.93, 0.93, 0.95, 1.1], "900 K": [1.1, 1.1, 1.1, 1.2]}, "seebeck_mass_in_electron_masses": {"300 K": [1.5, 1.5, 1.6, 1.7], "600 K": [1.7, 1.7, 1.7, 1.9], "900 K": [1.8, 1.8, 1.9, 2.1]}, "highest_power_factor_over_relaxation_time_1e10_W_per_m_K2_s": {"300 K": 10, "600 K": 28, "900 K": 53}, "doping_at_that_power_factor_per_cm3": {"300 K": 2e+20, "600 K": 6e+20, "900 K": 1e+21}, "seebeck_coefficient_at_that_power_factor_microvolt_per_K": {"300 K": 134, "600 K": 132, "900 K": 153}, "gap_of_these_bands_eV": 2.66}, "ground_state": {"method": "r²SCAN", "program": "dft", "energy_above_hull_meV_per_atom": 95, "magnetic_order": "none"}, "notes_on_the_results": {"notes": ["The bands have a gap of 2.66 eV, against a gap of 2.68 eV without spin–orbit coupling.", "Within 0.3 eV of their top, the valence bands have maxima at Γ (one valley) and at Γ (one valley, 0.04 eV lower).", "The highest power factor is sought among the dopings of 10¹⁷ to 10²¹ per cm³ that give the coefficient the carriers' own sign, and leave the Fermi level within 0.5 eV of the gap. At 900 K it is still rising at one of those limits."]}, "run_times": {"this_property": ["r²SCAN+SOC single point with band energies, 3 runs (4 atoms, 108 k-points): from 13 s (bands at 49 k-points) to 25 s (bands at 97 k-points) on 4 vCPUs (Intel Xeon), summing to 57 s.", "BoltzTraP2, band interpolation and Boltzmann transport (4 atoms, 10 bands, 182 irreducible k-points): 7 s on 4 vCPUs (AMD EPYC).", "BoltzTraP2, band interpolation and search for valleys (4 atoms, 10 bands, 182 irreducible k-points): 3 s on 4 vCPUs (AMD EPYC).", "Together these used 4.5 vCPU-minutes."]}}